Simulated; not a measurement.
{"formula": "Mg2Pb", "space_group": "Fm-3m", "property": "the elastic constants, and the bulk, shear and Young's moduli", "method": {"name": "small strains, starting from the crystal as relaxed in rVV10", "program": "VASP 6.6.1", "run_in": "rVV10", "as_run": ["VASP strained the relaxed crystal, in rVV10."], "in_general": "The cell is strained slightly along each independent direction, its atoms are relaxed, and the elastic constants are read from the stresses, in the ground state's own method and magnetic order. The moduli are Hill's means for a dense polycrystal at 0 K. They say how a perfect crystal gives at first, and nothing of when it yields or breaks. Our DFT code, VASP or ABINIT gives the forces and stresses, and our own scripts fit the constants to them. Outside our DFT code they also relax the atoms, and they correct VASP's stress for its cutoff."}, "notes": ["VASP strained the relaxed crystal, in rVV10."], "structure": {"cell": {"a": 6.952}, "sites": [["Mg", "8c", 0.25, 0.25, 0.25], ["Pb", "4a", 0, 0, 0]], "relaxed_in": "rVV10", "starting_structure": "a measured one from the Crystallography Open Database"}, "values": {"bulk_modulus_in_GPa": 33, "shear_modulus_in_GPa": 20, "Young's_modulus_in_GPa": 50}, "notes_on_the_results": {"notes": ["Elastic constants in GPa (atoms relaxed under strains of about 2%): C₁₁ = 53.7, C₁₂ = 23.1, C₄₄ = 23.6.", "A polycrystal, by Hill's mean: bulk modulus 33.3 GPa, shear modulus 19.8 GPa, Young's modulus 49.7 GPa, Poisson's ratio 0.25."]}, "run_times": {"this_calculation": ["The learned potential PET-OMat, finite-difference Hessian to precondition DFT's relaxation, 2 runs (3 atoms): 6 to 7 s each on 4 vCPUs (AMD EPYC).", "VASP, rVV10 relaxation in a fixed cell for the elastic constants, 2 runs (3 atoms, 15×15×15 k-mesh, 3 steps): 4.7 to 4.9 min each on 16 vCPUs (AMD EPYC).", "Together these used 2.6 vCPU-hours."]}}